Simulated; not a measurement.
{"formula": "BaWF5", "space_group": "C2/c", "property": "orbital make-up of the electronic states", "method": {"name": "r²SCAN+U (U = 3 eV on W), with Löwdin's projections of the states", "program": "our DFT code", "known_error": "In our tests on eleven compounds of Cr to Ni, VASP's U, which acts on other orbitals than our DFT code's, gave the d states 1 to 9 points more of the valence edge, in one made the lowest empty state another band's, and moved the d states' centre up by up to 0.4 eV and the anion's p down by up to 0.6 in the five where those were compared, while another choice of orbitals often changes a share by 10 to 60% of itself."}, "notes": ["Our DFT code projects the states on free atoms' orbitals, made orthogonal by Löwdin's method, and our own script averages over energy, so counts and shares are approximate.", "A shell's centre is the mean energy of the middle 80% of its filled states, over all its element's atoms, and its marks are the means around their 10% and 90% points. Its count includes its share of the bonds, so a formally empty shell has one too.", "What a shell has below the lowest energy that is counted, as in the 2s bands of N, O and F, is left out, so its count can be short.", "Energies are from the valence-band top, and states are counted down to −12 eV, or −17 for Ba 5p. A shell may have gaps between its marks, so its centre is a mean and needn't be a level. Weight in a distant band can pull a mark far out, and the centre too.", "The U lowers the filled states of the shell that it acts on and raises the empty ones, so these figures depend on its size.", "The shares of the highest filled and the lowest empty state are means over any states that are degenerate with them. Those within 0.3 eV can differ, since a flatter band nearby can outweigh that state.", "The empty d shell of Ba is projected on for the shares, and not for the counts.", "The d shell of Ba is wide enough to take in part of the neighbours' states, so its weight in the filled states can be too high.", "These states are calculated without spin–orbit coupling, which would split Ba 5p and W 5d.", "The remaining notes are on the crystal's structure and ground state.", "The gap in r²SCAN+U may be too narrow, but a U on Mo or W can also open a gap in a crystal that is really a metal.", "The magnetic orders were compared without spin–orbit coupling, which is strong on W, and can change which is lowest.", "r²SCAN+U can choose the wrong magnetic order, or give one to a crystal that really has none."], "caution": "Some of these results are doubtful; see the notes after them.", "values": {"filled_shells": {"Ba 5p": {"electrons_per_atom": 5.9, "centre_eV": -11.98, "lower_mark_eV": -12.1, "upper_mark_eV": -10.3}, "W 5d": {"electrons_per_atom": 3.8, "centre_eV": -2.58, "lower_mark_eV": -6.5, "upper_mark_eV": 0.0}, "F 2p": {"electrons_per_atom": 5.7, "centre_eV": -5.08, "lower_mark_eV": -6.6, "upper_mark_eV": -4.0}}, "shares_within_0.3_eV_of_the_valence_band_top_percent": {"W 5d": 71, "F 2p": 27, "Ba 5d": 1, "the rest": 1}, "shares_within_0.3_eV_of_the_conduction_band_bottom_percent": {"W 5d": 11, "Ba 5d": 2, "F 2p": 2, "the rest": 86}, "shares_of_the_highest_filled_state_percent": {"W 5d": 70, "F 2p": 29, "the rest": 2}, "shares_of_the_lowest_empty_state_percent": {"W 5d": 9, "Ba 5d": 1, "F 2p": 1, "the rest": 89}}, "structure": {"cell": {"a": 10.052, "b": 7.317, "c": 8.261, "beta": 114.71}, "sites": [["Ba", "4e", 0, 0.4583, 0.25], ["W", "4a", 0, 0, 0], ["F", "4e", 0, 0.0737, 0.25], ["F", "8f", 0.0097, 0.2822, 0.9743], ["F", "8f", 0.2232, 0.0234, 0.6134]], "relaxed_in": "r²SCAN+U (U = 3 eV on W)", "starting_structure": "a calculated one from the Alexandria database"}, "ground_state": {"method": "r²SCAN+U", "program": "our DFT code", "energy_above_hull_meV_per_atom": 109, "magnetic_order": "antiferromagnetic"}, "notes_on_the_results": {"notes": ["The highest energy at which Ba 5p holds most of the states is −11.83 eV, and the next band begins 3.75 eV above that.", "The rest of the states lies in shells that aren't named, such as most elements' outer s, or in no orbital, as between the atoms. At the conduction-band bottom it is so large that the named shells are a poor description. Most metals' empty p shells aren't projected on, so their neighbours' counts and shares take in part of that weight.", "The remaining notes are on the crystal's structure and ground state.", "Another structure of this formula, one built by analogy with a form of BaCrF₅, in space group P2_12_12_1, lies 48 meV per atom below the crystal.", "The lowest calculated mixture of competing phases rests on the fitted energy of W, with which that metal's compounds are usually off by 0.1 eV for each of its atoms, and seldom by over 0.3. Alloys and other metal-rich compounds of W are left out in r²SCAN+U, and one of them might lower the mixture."]}, "run_times": {"this_property": ["Our DFT code, r²SCAN+U single point with density of states, 2 runs (14 atoms, 100 k-points, 800-point k-mesh for the density of states, spin-polarised): 88 to 90 s each on 16 vCPUs (AMD EPYC).", "Of these, the runs added for the analysis of the shells (methods run: r²SCAN+U) used 24 vCPU-minutes.", "Of these, the runs added for the analysis of the band edges (methods run: r²SCAN+U) used 23 vCPU-minutes.", "A calculation may also rest on runs that weren't added for it."]}}